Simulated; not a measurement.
{"formula": "Ba3PbUS6", "space_group": "R-3c", "property": "magnetic ground state among collinear orders", "method": {"name": "r²SCAN+rVV10", "program": "dft", "known_error": "On compounds of Ce, Yb and the actinides in our tests, it told rightly whether a magnet has a net moment or is an antiferromagnet in 29 of 41, and gave moments to 30 of 43 that have no magnetic order. Its competing phases and elements may have used any of our builds. Put on one zero, their energies agreed within 0.13 meV per atom in nine of ten, but about one magnetic run in fifty ended in another state."}, "notes": ["The moments are spins alone, and a site's is that within a sphere whose radius is about 0.4 of its atom's shortest bond.", "The values with spin–orbit coupling rest on a further run, with no atom moved and the spins started along c. All the others leave it out. A small change in an actinide's spin doesn't show that the coupling matters little.", "A partly filled 5f shell has several states in r²SCAN, and a calculation can end in one that is up to 0.1 eV per atom above the lowest, with another gap and another ranking of the magnetic orders.", "The moments on uranium are the spins alone, without the orbital moment, which opposes the spin and is usually as large or larger. The real moments on uranium, and their order, may be quite different, or they may vanish.", "r²SCAN puts the filled 5f levels of uranium too high and the empty ones too low, so the real gap may be much wider than r²SCAN's.", "With spin–orbit coupling a gap in r²SCAN+rVV10 is usually too narrow, so it needn't be nearer the real one than the gap without."], "caution": "Some of these results are doubtful; see the notes after them.", "values": {"magnetic_order": "antiferromagnetic", "kind_of_order_is_decided_in_this_method": true, "net_moment_μB_per_formula_unit": 0.0, "site_moments_μB": {"U": [1.89, -1.89]}, "with_spin_orbit": {"sizes_of_spin_moments_μB": {"U": 1.75}}, "without_it_on_the_same_k_points": {"sizes_of_spin_moments_μB": {"U": 1.89}}, "list_of_orders": [{"order": "spins opposed in half of the U–U pairs at 7.33 Å and half at 7.48 Å", "energy_meV_per_magnetic_atom": -16.6}, {"order": "the ground state's order (spins opposed in all of the U–U pairs at 7.33 Å and 1/3 at 7.48 Å)", "energy_meV_per_magnetic_atom": -16.1}, {"order": "spins opposed in none of the U–U pairs at 7.33 Å and 2/3 at 7.48 Å", "energy_meV_per_magnetic_atom": -0.7}, {"order": "parallel spins", "energy_meV_per_magnetic_atom": 0}]}, "structure": {"cell": {"a": 12.245, "c": 14.655}, "sites": [["Ba", "18e", 0.372, 0, 0.25], ["Pb", "6a", 0, 0, 0.25], ["U", "6b", 0, 0, 0], ["S", "36f", 0.0264, 0.1902, 0.3912]], "relaxed_in": "r²SCAN+rVV10", "starting_structure": "a guess, made by putting other elements into another crystal's structure, and relaxing or resizing it with learned potentials"}, "ground_state": {"method": "r²SCAN+rVV10", "program": "dft", "energy_above_hull_meV_per_atom": 0}, "notes_on_the_results": {"notes": ["By their coarse meshes of k-points, the list's energies can be several meV off.", "Spins are opposed in all of the U–U pairs at 7.33 Å and in 1/3 at 7.48 Å. The spins form alternating (012) layers, 6.0 Å apart. With its spins parallel, the net moment is 2.00 μB per formula unit, which counts the spin outside the spheres too.", "This is the lowest state found from six collinear starts. The list's distances and energies, per U, are from rougher runs with fewer k-points, on the structure relaxed from parallel spins. With the full k-points, and relaxed only where that promised a gain, this state lies 15.7 meV per U below parallel spins. Relaxing this order promised next to no gain, so its structure is the one to which the parallel start relaxed. The order that is lowest in the list ends 14.9 meV per U above this one. The list leaves out further states, from +0.1 up.", "The ground state's band edges weren't searched for again with spin–orbit coupling, so its gap with that may be too wide."]}}